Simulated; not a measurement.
{"formula": "Sr2AgF6", "space_group": "Cmce", "property": "lattice thermal conductivity", "of": {"temperature_K": 300}, "method": {"name": "the phonons' Boltzmann equation with three-phonon, four-phonon and isotope scattering but none by spins, and wave-like tunnelling between branches, on forces from r²SCAN", "program": "The DFT code, phono3py 4.13 and FourPhonon 1.3, with our own scripts for the force constants", "known_error": "In our test of r²SCAN near 300 K on 44 crystals that are bonded in three dimensions, it lay typically 13% above single crystals' measured values and 50% above polycrystals', and one in ten was off by a factor of 2. None of those was a metal or a magnet, or held hydrogen."}, "notes": ["The crystal is taken as perfectly ordered, and any mixing of its elements on one kind of site, as in a solid solution, would usually lower the conductivity, and greatly if their masses differ widely.", "The conductivity is a mean over directions, for the perfect lattice as it is at 0 K, whether or not that survives to this temperature.", "The force constants were fitted to the forces in 78 randomly displaced supercells, with Born charges found by perturbation theory with PBEsol+U, on the crystal as relaxed in that, with a U of 5 eV on Ag.", "The forces are those of the ferromagnetic state that was calculated, at 0 K. Heat that the spins carry is left out, and so is their scattering of phonons. That scattering would lower the lattice's part, above all where the spins are disordered. In our test at 300 K, MnF₂, MnO and MnTe, and NiO and Fe₂O₃ with a U, came out at 0.7 to 1.4 times their measured conductivities, but Cr₂O₃ at 3.4 times.", "The strongest bonds set the cubic forces' share, which says little of a loosely held atom.", "The carriers' medians are weighted by the heat that each mode carries, and that of the free path needn't be the product of the other two. These medians follow whichever modes still carry the heat, so more scattering can raise them.", "Branches are counted from the lowest at each wavevector.", "The phonons' mesh has 486 wavevectors, and a listed mode's share of the heat is that of all its equivalent wavevectors together. The modes nearest Γ also stand for the longer waves that the mesh misses, so their shares, and those of the lowest frequencies, depend on the mesh.", "Tunnelling between branches is in the conductivity, and is left out of the shares of the heat and of the medians.", "An element's sites are numbered in the order in which the structure lists them.", "The heat capacity and the diffusivity too are the vibrations' alone.", "Wavevectors q are in the reciprocal axes of the conventional cell.", "The remaining notes are on the crystal's structure and ground state.", "r²SCAN can choose the wrong magnetic order, or give one to a crystal that really has none."], "caution": "The crystal's structure or ground state is in some doubt; see the notes after the results.", "structure": {"cell": {"a": 16.994, "b": 5.766, "c": 5.763}, "sites": [["Ag", "4a", 0, 0, 0], ["Sr", "8d", 0.3349, 0, 0], ["F", "8e", 0.25, 0.2439, 0.25], ["F", "16g", 0.0849, 0.1859, 0.8136]], "relaxed_in": "r²SCAN", "starting_structure": "a guess, made by putting other elements into another crystal's structure, and relaxing or resizing it with learned potentials"}, "values": {"conductivity_W_per_m_K": 3.2, "conductivity_by_axis_W_per_m_K": {"a": 3.0, "b": 3.3, "c": 3.2}, "isotopically_pure_conductivity_W_per_m_K": 3.2, "conductivity_in_100_nm_grains_W_per_m_K": 2.2, "conductivity_by_axis_within_one_100_nm_grain_W_per_m_K": {"a": 2.0, "b": 2.4, "c": 2.2}, "frequency_below_which_heat_is_carried_in_100_nm_grains_cm-1": {"50%": 52, "90%": 218}, "percent_of_heat_by_the_lowest_three_branches_in_100_nm_grains": 62, "lattice_thermal_diffusivity_mm2_per_s": 1.3, "isochoric_heat_capacity_MJ_per_m3_K": 2.37, "heat_carriers": {"median_free_path_nm": 43, "median_speed_km_per_s": 2.4, "median_lifetime_ps": 15, "percent_of_heat_capacity_that_carries_half_the_heat": 0.55}, "frequency_below_which_heat_is_carried_cm-1": {"50%": 40, "90%": 158}, "percent_of_heat_by_frequency_cm-1": {"0 to 25": 22, "25 to 50": 41, "50 to 75": 14, "75 to 100": 4, "100 to 125": 5, "125 to 150": 3, "150 to 175": 1, "175 to 200": 1, "200 to 225": 2, "225 to 250": 2, "over 250": 4}, "percent_of_heat_by_branch": {"1": 30, "2": 25, "3": 19, "4": 1, "5": 2, "6": 1, "7 to 54": 22}, "modes_that_carry_the_most_heat": [{"branch": 3, "at": "q = (0, 0, 1/9)", "equivalent_wavevectors": 2, "frequency_cm-1": 29, "speed_km_per_s": 4.5, "lifetime_ps": 43, "percent_of_heat": 3.4}, {"branch": 3, "at": "q = (1/3, 0, 0)", "equivalent_wavevectors": 2, "frequency_cm-1": 33, "speed_km_per_s": 5.0, "lifetime_ps": 32, "percent_of_heat": 3.2}, {"branch": 1, "at": "q = (1/3, 0, 1/9)", "equivalent_wavevectors": 4, "frequency_cm-1": 23, "speed_km_per_s": 2.5, "lifetime_ps": 73, "percent_of_heat": 3.1}, {"branch": 1, "at": "q = (1/3, 1/9, 0)", "equivalent_wavevectors": 4, "frequency_cm-1": 23, "speed_km_per_s": 2.5, "lifetime_ps": 70, "percent_of_heat": 3.0}, {"branch": 2, "at": "q = (1/3, 1/9, 1/9)", "equivalent_wavevectors": 8, "frequency_cm-1": 28, "speed_km_per_s": 2.4, "lifetime_ps": 37, "percent_of_heat": 2.7}, {"branch": 1, "at": "q = (1/3, 1/9, 1/9)", "equivalent_wavevectors": 8, "frequency_cm-1": 27, "speed_km_per_s": 2.4, "lifetime_ps": 38, "percent_of_heat": 2.6}, {"branch": 1, "at": "q = (0, 1/9, 1/9)", "equivalent_wavevectors": 4, "frequency_cm-1": 21, "speed_km_per_s": 2.4, "lifetime_ps": 70, "percent_of_heat": 2.6}, {"branch": 3, "at": "q = (0, 1/9, 0)", "equivalent_wavevectors": 2, "frequency_cm-1": 29, "speed_km_per_s": 4.4, "lifetime_ps": 34, "percent_of_heat": 2.6}], "heat_capacity_weighted_anharmonic_linewidth_percent_of_frequency": 3.7, "cubic_forces_at_classical_thermal_displacements_percent_of_harmonic": 22, "four_phonon_percent_of_heat_carrying_phonons_scattering": 14, "tunnelling_percent_of_conductivity": 12}, "ground_state": {"method": "r²SCAN", "program": "dft", "energy_above_hull_meV_per_atom": 3, "magnetic_order": "ferromagnetic", "kind_of_order_is_decided_in_this_method": false}, "notes_on_the_results": {"notes": ["The conductivity would be 16% higher without four-phonon scattering, and unchanged in the relaxation-time approximation.", "Our own correction for the longest sound waves, which phono3py's mesh samples poorly, gives 14% of the conductivity.", "The grains' walls are taken to scatter every phonon. The conductivity in grains includes 0.37 W/(m K) of tunnelling, which was calculated again with the walls' scattering added to the modes' widths. The values by axis within one grain include tunnelling.", "Tunnelling isn't calculated again for the mean values without four-phonon scattering and with one isotope of each element, but is held at 0.37 W/(m K).", "By the fitted force constants, the lowest optical mode at Γ is 67 cm⁻¹, with 80% of its kinetic energy on F (78% on F2) and 20% on Sr; and the lowest mode of the waves that double the cell, at the zone-boundary point q = (1, 0, 0), is 44 cm⁻¹, moving the atoms mostly along c, with 62% of its kinetic energy on Sr and 38% on F (23% on F2 and 15% on F1). A mode can be low because its atoms are heavy, so these shares needn't show which atom is held most loosely.", "A separate calculation of its harmonic spectrum, by frozen waves, found no imaginary mode at its own wavevectors.", "The remaining notes are on the crystal's structure and ground state.", "The magnetic order is undecided, since the lowest states are too close to rank with confidence.", "Without a U, the gap in r²SCAN of a compound with moments on an open d shell can be several times too narrow."]}, "run_times": {"this_property": ["Drawing of randomly displaced supercells: 2 s on 4 vCPUs (Intel Xeon).", "r²SCAN single point, 82 runs (spin-polarised): from 13 s (54 atoms, 6 k-points) to 74 s (90 atoms, 6 k-points) on 16 vCPUs (AMD EPYC), summing to 40 min.", "PBEsol+U single point, 5 runs (18 atoms, spin-polarised): from 9 s (24 k-points, light settings) to 30 s (160 k-points) on 4 vCPUs (AMD EPYC), summing to 73 s.", "PBEsol+U search for the lowest filling of the orbitals, 2 runs (18 atoms, 15 k-points, spin-polarised, light settings): 9 to 37 s each on 4 vCPUs (AMD EPYC).", "PBEsol+U relaxation (18 atoms, 36 k-points, spin-polarised, 5 steps): 12 s on 16 vCPUs (AMD EPYC).", "PBEsol+U single point with band energies, 2 runs (18 atoms, 160 k-points, spin-polarised): 18 s (bands at 25 k-points) and 20 s (bands at 65 k-points) on 16 vCPUs (AMD EPYC).", "PBEsol+U DFPT permittivity and Born charges with their ground state (18 atoms, 75 k-points, further k-points of its own for the field's response, spin-polarised): 42 s on 16 vCPUs (AMD EPYC).", "phono3py and FourPhonon, phonon Boltzmann transport with three-phonon scattering and randomly sampled four-phonon processes, after a fit of force constants to given forces (18 atoms, 486 three-phonon q-points): 6.0 min on 16 vCPUs (AMD EPYC).", "Together these used 13 vCPU-hours."]}}